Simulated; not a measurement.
{"formula": "Ba4Pd2Cu", "space_group": "Cm", "property": "orbital make-up of the electronic states", "method": {"name": "r²SCAN, with Löwdin's projections of the states", "program": "our DFT code", "known_error": "In our tests on 61 crystals, our DFT code and VASP agreed within 0.05 eV on a centre and 1 point on a share nine times in ten, but another choice of orbitals often changes a share by 10 to 60% of itself, and typically moves a centre by 0.1 eV, or by 0.3 for an early metal's d and 0.7 for a metal's p."}, "notes": ["Our DFT code projects the states on free atoms' orbitals, made orthogonal by Löwdin's method, and our own script averages over energy, so counts and shares are approximate.", "A shell's centre is the mean energy of the middle 80% of its filled states, over all its element's atoms, and its marks are the means around their 10% and 90% points. Its count includes its share of the bonds, so a formally empty shell has one too.", "Energies are from the Fermi level, and states are counted down to −12 eV, or −17 for Ba 5p. A shell may have gaps between its marks, so its centre is a mean and needn't be a level. Weight in a distant band can pull a mark far out, and the centre too.", "Densities of states are of both spins, and are converged to about 5%, except beside narrow peaks and in dips. Those at the Fermi level are averaged over about 0.1 eV, so beside a steep edge they take in its tail.", "The rest of the states lies in shells that aren't named, such as most elements' outer s, or in no orbital, as between the atoms. Most metals' empty p shells aren't projected on, so their neighbours' counts and shares take in part of that weight.", "The empty d shell of Ba is projected on for the shares, and not for the counts.", "The d shell of Ba is wide enough to take in part of the neighbours' states, so its weight at the Fermi level can be too high.", "These states are calculated without spin–orbit coupling, which would split Ba 5p."], "values": {"filled_shells": {"Ba 5p": {"electrons_per_atom": 6.0, "centre_eV": -14.22, "lower_mark_eV": -14.6, "upper_mark_eV": -13.9}, "Pd 4d": {"electrons_per_atom": 9.7, "centre_eV": -2.72, "lower_mark_eV": -3.2, "upper_mark_eV": -2.1}, "Cu 3d": {"electrons_per_atom": 9.9, "centre_eV": -2.71, "lower_mark_eV": -3.1, "upper_mark_eV": -2.2}}, "states_at_the_fermi_level_per_eV_per_atom": 0.52, "mean_states_per_eV_per_atom_in_ranges_from_the_fermi_level": {"−1.5 to 0 eV": 0.47, "−0.3 to 0 eV": 0.53, "0 to 0.3 eV": 0.54, "0 to 1.5 eV": 1.01}, "shares_at_the_fermi_level_percent": {"Ba 5d": 64, "Pd 4d": 4, "Cu 3d": 1, "the rest": 31}, "states_at_the_fermi_level_per_eV_per_atom_of_its_element": {"Ba 5d": 0.59, "Pd 4d": 0.072, "Cu 3d": 0.029}}, "structure": {"cell": {"a": 12.848, "b": 9.619, "c": 8.636, "beta": 108.48}, "sites": [["Ba", "2a", 0, 0, 0], ["Ba", "2a", 0.0105, 0, 0.5061], ["Ba", "2a", 0.4873, 0, 0.9892], ["Ba", "2a", 0.4997, 0, 0.5073], ["Ba", "4b", 0.2262, 0.2442, 0.8626], ["Ba", "4b", 0.247, 0.2462, 0.368], ["Pd", "2a", 0.2759, 0, 0.1366], ["Pd", "2a", 0.2898, 0, 0.6419], ["Pd", "4b", 0.4364, 0.263, 0.7154], ["Cu", "2a", 0.7796, 0, 0.1362], ["Cu", "2a", 0.8119, 0, 0.6563]], "relaxed_in": "r²SCAN", "starting_structure": "a calculated one from the Alexandria database"}, "ground_state": {"method": "r²SCAN", "program": "our DFT code", "energy_above_hull_meV_per_atom": 59, "magnetic_order": "none"}, "notes_on_the_results": {"notes": ["Within 1.5 eV of the Fermi level the density of states, per eV and atom and averaged over about 0.1 eV, is highest (1.51) at the upper end of that range. Within 1.5 eV of the Fermi level it is lowest (0.21) at −0.85 eV."]}, "run_times": {"this_property": ["Our DFT code, r²SCAN single point with density of states, 2 runs (14 atoms, 5×5×5 k-mesh, 648-point k-mesh for the density of states): 3.0 to 5.5 min each on 16 vCPUs.", "Of these, the runs added for the analysis of the shells (methods run: r²SCAN) used 48 vCPU-minutes.", "Of these, the runs added for the analysis of the Fermi level (methods run: r²SCAN) used 89 vCPU-minutes.", "A calculation may also rest on runs that weren't added for it."]}}